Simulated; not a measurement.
{"formula": "CsPdCl3", "space_group": "Ibam", "property": "Seebeck coefficient against doping and temperature", "of": {"carriers": "holes"}, "method": {"name": "Boltzmann equation at a constant relaxation time, on HSE06's bands with spin–orbit coupling, as our own script fitted them to its levels and r²SCAN's", "program": "The DFT code and BoltzTraP2 26.3.1", "known_error": "In our only tests with gaps over 1 eV in r²SCAN, on three oxides and TiCoSb, whose gaps reach 2.2 eV, it fell short of all 14 measured coefficients, typically by a third. Our checks add no k-points between the lines that a note describes, so a value can occasionally be off by several times what they show, above all where many bands cross near an edge, as in a supercell."}, "notes": ["Each mass is that of one parabolic band with as many holes and the same conductivity or Seebeck coefficient.", "The values without an axis are for grains of all orientations side by side.", "While one sign of carrier conducts, the coefficient depends on how the relaxation time changes with energy, and not on its length. The second set of values has scattering in proportion to the density of states, which in doped crystals missed measurements by more, nearly always falling short, and sometimes had the wrong sign.", "Doping only moves the Fermi level in the static crystal's bands, which is crude at 10²¹ per cm³. Phonon drag and polarons are left out, and whether the crystal can be so doped or so heated isn't calculated.", "The remaining notes are on the crystal's structure and ground state.", "In our tests on compounds of Rh, Ir, Pd, Pt or Au with oxygen or a halogen, the gap in r²SCAN+rVV10 was typically 30 to 50% narrower than HSE06's, which may itself be too wide."], "caution": "Some of these results are doubtful; see the notes after them.", "structure": {"cell": {"a": 10.597, "b": 13.689, "c": 8.204}, "sites": [["Cs", "8g", 0, 0.1767, 0.25], ["Pd", "8j", 0.1462, 0.4487, 0], ["Cl", "8j", 0.062, 0.6064, 0], ["Cl", "8j", 0.1522, 0.0065, 0], ["Cl", "8j", 0.2215, 0.292, 0]], "relaxed_in": "r²SCAN+rVV10", "starting_structure": "a calculated one from the Materials Project"}, "values": {"net_doping_per_cm3": [1e+18, 1e+19, 1e+20, 1e+21], "seebeck_coefficient_microvolt_per_K": {"300 K": [702, 504, 308, 124], "600 K": [775, 577, 379, 182], "900 K": [813, 615, 416, 219]}, "seebeck_coefficient_with_scattering_by_density_of_states_microvolt_per_K": {"300 K": [622, 424, 229, 59], "600 K": [723, 525, 327, 135], "900 K": [778, 579, 381, 187]}, "seebeck_coefficient_by_axis_microvolt_per_K": {"a": {"300 K": [700, 502, 306, 125], "600 K": [777, 579, 381, 185], "900 K": [809, 610, 412, 213]}, "b": {"300 K": [697, 499, 304, 129], "600 K": [772, 574, 376, 178], "900 K": [800, 601, 403, 202]}, "c": {"300 K": [708, 510, 313, 120], "600 K": [774, 576, 378, 180], "900 K": [826, 628, 430, 235]}}, "conductivity_over_relaxation_time_1e18_per_ohm_m_s": {"300 K": [0.003, 0.03, 0.29, 2.2], "600 K": [0.0014, 0.014, 0.14, 1.2], "900 K": [0.00093, 0.0092, 0.092, 0.83]}, "conductivity_over_relaxation_time_by_axis_1e18_per_ohm_m_s": {"a": {"300 K": [0.004, 0.04, 0.38, 2.8], "600 K": [0.0019, 0.019, 0.19, 1.6], "900 K": [0.0012, 0.012, 0.12, 1.1]}, "b": {"300 K": [0.0018, 0.018, 0.18, 1.3], "600 K": [0.00086, 0.0086, 0.085, 0.73], "900 K": [0.00054, 0.0054, 0.053, 0.48]}, "c": {"300 K": [0.0032, 0.032, 0.31, 2.4], "600 K": [0.0015, 0.015, 0.15, 1.3], "900 K": [0.001, 0.01, 0.099, 0.9]}}, "fermi_level_below_the_valence_band_top_eV": {"300 K": [-0.15, -0.09, -0.03, 0.04], "600 K": [-0.38, -0.26, -0.14, -0.01], "900 K": [-0.62, -0.44, -0.26, -0.08]}, "conductivity_mass_in_electron_masses": {"300 K": [9.4, 9.4, 9.7, 13], "600 K": [20, 20, 20, 23], "900 K": [30, 30, 31, 34]}, "seebeck_mass_in_electron_masses": {"300 K": [5.0, 5.0, 5.1, 4.7], "600 K": [4.4, 4.4, 4.4, 4.1], "900 K": [4.0, 4.0, 3.9, 3.8]}, "highest_power_factor_over_relaxation_time_1e10_W_per_m_K2_s": {"300 K": 4.0, "600 K": 4.0, "900 K": 4.0}, "doping_at_that_power_factor_per_cm3": {"300 K": 4e+20, "600 K": 9e+20, "900 K": 1e+21}, "seebeck_coefficient_at_that_power_factor_microvolt_per_K": {"300 K": 186, "600 K": 195, "900 K": 219}, "gap_of_these_bands_eV": 3.05}, "ground_state": {"method": "r²SCAN+rVV10", "program": "dft", "energy_above_hull_meV_per_atom": 48, "magnetic_order": "none"}, "notes_on_the_results": {"notes": ["The holes are so heavy that they may hop rather than move in bands, which the calculation assumes.", "The bands are r²SCAN's, corrected by a fit to HSE06's own levels at 35 k-points. Near the edges the fit misses a point that is left out of it by about 6 meV, on average.", "The bands have a gap of 3.05 eV, against a gap of 1.66 eV in r²SCAN with spin–orbit coupling.", "Within 0.3 eV of their top, the valence bands have maxima at the zone-boundary point k = (0, 1, 0) (one valley), at Γ (one valley, 0.09 eV lower), at a point near k = (0.57, 0.38, 0.35) (one valley, 0.13 eV lower), at the zone-boundary point k = (0.5, 0.5, 0.5) (2 valleys, 0.15 eV lower) and further off at other points. Here k is in the reciprocal axes of the conventional cell. Valleys with a barrier of under 15 meV between them count as one. Where two bands cross, the interpolation can make the crossing look like a valley.", "The sums count the calculated bands' states within 1.2 eV of the band edges, with BoltzTraP2's limit on the Fermi function's argument (fd._FD_XMAX) set to 60. For the second set, our script finds the mean squared velocity at each energy in bins of 0.005 meV, on up to eight randomly shifted k-meshes.", "BoltzTraP2 interpolated the bands from 489 k-points that symmetry leaves distinct, and misses further points near the edges by about 1 meV. The crystal's lattice planes lie up to 8.4 Å apart, so each k-point near a band edge was put on a line of 16 across the zone, at right angles to those planes. As a check, the sums were repeated with lines of half as many, with other random shifts. That changes the given tables of Seebeck coefficients and conductivities by 1% or less, with a coefficient's size taken as at least 86 μV/K and at most 500.", "The highest power factor is sought among the dopings of 10¹⁷ to 10²¹ per cm³ that give the coefficient the carriers' own sign, and leave the Fermi level within 0.5 eV of the gap. At 900 K it is still rising at one of those limits.", "The remaining notes are on the crystal's structure and ground state.", "The crystal lies 48 meV per atom above another structure of this formula, one from the Materials Project in space group Pm-3m."]}, "run_times": {"this_property": ["r²SCAN single point, 2 runs (20 atoms): 16 s (3×3×3 k-mesh) and 25 s (72 k-points) on 4 vCPUs (AMD EPYC).", "r²SCAN single point with band energies (20 atoms, 3×3×3 k-mesh, bands at 35 k-points): 11 s on 16 vCPUs (AMD EPYC).", "r²SCAN single point with band energies (20 atoms, 3×3×3 k-mesh, bands at 4 k-points): 17 s on 4 vCPUs (AMD EPYC).", "r²SCAN+SOC single point with band energies, 5 runs (20 atoms, 3×3×3 k-mesh): from 19 s (bands at 17 k-points) to 92 s (bands at 56 k-points) on 16 vCPUs, summing to 3.5 min.", "Gaussian-process model of a hybrid's correction to the bands, 3 runs: 1 to 2 s each on 4 vCPUs (AMD EPYC), summing to 4 s.", "HSE06+SOC single point with band energies, 4 runs (20 atoms, 2×2×2 k-mesh, light settings): from 1.9 min (bands at 6 k-points) to 2.5 min (bands at 9 k-points) on 32 vCPUs (Intel Xeon), summing to 8.6 min.", "r²SCAN+SOC single point with band energies, 6 runs (20 atoms, 3×3×3 k-mesh): from 74 s (bands at 74 k-points) to 4.0 min (bands at 75 k-points) on 16 vCPUs (Intel Xeon), summing to 17 min.", "BoltzTraP2, band interpolation and Boltzmann transport, 2 runs (20 atoms, 21 bands): 19 s (489 irreducible k-points) and 20 s (217 irreducible k-points) on 4 vCPUs (AMD EPYC).", "BoltzTraP2, band interpolation and search for valleys (20 atoms, 21 bands, 49 irreducible k-points): 4 s on 4 vCPUs (AMD EPYC).", "Together these used 10 vCPU-hours."]}}